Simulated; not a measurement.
{"step": "SiBr3I* → SiBr3* + I*", "face": "tetragonal MoSi₂(110)", "about": "Part of a network of reactions for the thermal atomic layer deposition of MoSi2 on itself. The slab was cut from the crystal at rev-vdW-DF2's lattice (a = 3.215, c = 7.867 Å), and is 6.8 Å thick, with its lowest 50% of atoms held and Mo and Si outermost. In rev-vdW-DF2 its surface energy is 8% above that of the lowest face that was tried, (112), at chemical potentials midway between those of the film's equilibria with its two neighbouring solids. In rev-vdW-DF2's tests of this slab with Cl, CO and an adatom, a finer k-mesh than the energies' moved an energy of adsorption by up to 0.005 eV (0.2%), a wider cell (where the site was the same) by 0.007 eV (0.3%), and more held layers by 0.04 eV (2.1%), where the percentages are of those energies' mean size. The film is taken to be this form of the crystal, though it may grow in another, or be amorphous.", "method": "Plane-wave PAW DFT in our DFT code. rev-vdW-DF2 made the structures and vibrations, from starts that learned potentials proposed, and r²SCAN+rVV10, optB88-vdW and RPBE are single points on those structures. optB88-vdW is close kin to rev-vdW-DF2, so their agreement shows little, and RPBE has no dispersion, so it binds large fragments too weakly. A star marks what is adsorbed. Each fragment is alone in its cell on a clean face, where a film that grows is crowded and rough. Energies are electronic, with no zero-point energy unless they say so. The slab is Mo28Si56, with its lowest 42 atoms held, in a cell of 1.25 nm² by 25 Å, with a dipole correction. Its k-mesh is 2×2 shifted for structures and 3×3 for energies, which are extrapolated from a Gaussian smearing of 0.2 eV. Each energy had a search for lower electronic states. rev-vdW-DF2's also tested for a magnet, and the other methods have spin only where it found one. Wavenumbers are with the slab held still, so by the reduced mass the stretch of a bond to one of its atoms is too low, by up to about half where that atom is much the lighter. Reactants and products are each at their lowest found, and apart, from runs that aren't among those timed here. For a metal complex that any cycle doses, a whole silane, H2, O2, O3 and N2O, that is only among the forms in which it lands from the gas. Free molecules and solids were relaxed in rev-vdW-DF2 too, in cells and meshes of their own, and each method has one cutoff for them and the slab. Atoms count as bonded within 1.22 times the sum of their covalent radii plus 0.1 Å, and hollows of different stacking aren't told apart.", "search": "The learned potential PET-MAD began 18 scans and 40 guesses with the bonds half made, and refined the lowest, which it also tried at 24 other places. Another learned potential climbed from 32 copies of the lowest tops. DFT tried 2 of the lowest paths, and a lower one may exist. Moves between sites and conformers are taken to be faster than the step. One calculator jumped between all these structures, which is the likely cause of any warning on its trajectory's energy.", "known_errors": ["Against 15 barriers of small molecules on Ru, Rh, Ir and NiAl, derived from measurements (three are those of functionals that match molecular beams, one of them RPBE), the mean absolute error was 0.41 eV (46% of the mean size) in rev-vdW-DF2, 0.50 (55%) in r²SCAN+rVV10, 0.35 (39%) in optB88-vdW and 0.16 (18%) in RPBE. On average rev-vdW-DF2 put the 7 from the gas 0.56 eV (77%) too low, the 5 splittings on the surface 0.29 eV (31%) too low and the 3 recombinations 0.28 eV (22%) too high. In rev-vdW-DF2, 29 differences between them of over 0.2 eV (0.87 on average) were 58% off, and 86% had the right sign. So rev-vdW-DF2 missed our pass mark (0.2 eV and 25%, with differences under 50% off and 85% right in sign). RPBE met it. Trends between faces are barely tested. No measured case had a halogen, a precursor or a large ligand, or was on Mo or a silicide.", "A random 162 steps were searched again on PET-MAD alone, about three times as hard and from another seed. In rev-vdW-DF2 its top was over 0.1 eV lower (about 14% of a typical barrier) in 24, and that much higher in 11. Only 10 of the lower ones were converged saddles that lead to the products, and those were at most 0.5 eV lower.", "As a test of the program alone, VASP made r²SCAN+rVV10 single points on the same structures for 1099 steps of smaller fragments without spin. Its barriers differed from our DFT code's by a mean 0.004 eV (0.6% of their mean size), and by at most 0.03."], "outcome": "The top is a saddle that was converged on DFT's forces, with a negative curvature along its mode. DFT relaxations from its two sides gave the structures before and after it. Those could stop at 0.05 eV/Å, so either may be a shelf and no true minimum.", "top_above_the_reactants_eV": {"rev-vdW-DF2": 0.32, "r²SCAN+rVV10": 0.3, "optB88-vdW": 0.31, "RPBE": 0.29, "range": "0.03 eV, 10% of their mean size (0.02 eV without RPBE)"}, "top_above_the_free_molecule_eV": {"rev-vdW-DF2": -2.44, "r²SCAN+rVV10": -2.29, "optB88-vdW": -2.48, "RPBE": -0.86, "range": "1.62 eV, 80% of their mean size (0.19 eV without RPBE)", "signs": "agree"}, "reaction_energy_eV": {"rev-vdW-DF2": -0.59, "r²SCAN+rVV10": -0.62, "optB88-vdW": -0.56, "RPBE": -0.61, "range": "0.06 eV, 10% of their mean size (0.06 eV without RPBE)", "signs": "agree"}, "rates": {"about": "By transition-state theory, at kT/h over the highest in free energy of the top and the two sides, with no tunnelling, diffusion or count of equivalent paths. Where two fragments meet, a constant is per site, and is to be multiplied by both coverages. The adsorbate's atoms vibrate harmonically on a rigid slab, with imaginary modes and those under 50 cm⁻¹ raised to that, which understates the entropy of what is loosely bound.", "°C": [200, 300, 400], "forward": {"rev-vdW-DF2_zero_point_change_to_the_top_eV": 0.0, "rev-vdW-DF2_prefactor_over_the_top_at_300_°C_per_s": "2.0e+12", "log10_rate_constant_per_s": {"rev-vdW-DF2": [8.9, 9.5, 9.9], "r²SCAN+rVV10": [9.0, 9.6, 10.0], "optB88-vdW": [9.0, 9.6, 10.0], "RPBE": [9.2, 9.8, 10.1], "range": [0.3, 0.3, 0.2], "range_without_RPBE": [0.1, 0.1, 0.1]}}, "backward": {"rev-vdW-DF2_zero_point_change_to_the_top_eV": 0.0, "rev-vdW-DF2_prefactor_over_the_top_at_300_°C_per_s": "1.3e+12", "log10_rate_constant_per_s": {"rev-vdW-DF2": [2.4, 4.1, 5.3], "r²SCAN+rVV10": [2.3, 4.0, 5.2], "optB88-vdW": [2.8, 4.4, 5.6], "RPBE": [2.5, 4.2, 5.3], "range": [0.5, 0.4, 0.4], "range_without_RPBE": [0.5, 0.4, 0.4]}}, "from_the_gas": {"about": "Of an ideal gas that is trapped at every collision, and then either leaves or takes this step, on 15 sites a nm².", "collisions_per_site_and_s_at_10_Pa": [4100.0, 3700.0, 3400.0], "log10_chance_per_collision": {"rev-vdW-DF2": [0.0, 0.0, 0.0], "r²SCAN+rVV10": [0.0, 0.0, 0.0], "optB88-vdW": [0.0, 0.0, 0.0], "RPBE": [0.0, 0.0, 0.0], "range": [0.0, 0.0, 0.0], "range_without_RPBE": [0.0, 0.0, 0.0]}}}, "in_rev-vdW-DF2": {"apart": {"SiBr3I*": "Si to 1 Si; Br to 1 Mo (×2); I to 1 Mo", "SiBr3*": "Br to 1 Mo (×2); Si to 1 Mo and 1 Si", "I*": "I to 1 Mo"}, "along_the_path": {"before": {"eV_against_the_top_on_the_structures_mesh": -0.31, "parting_Si2–I5_Å": 2.75, "bonded": "Si to 1 Si; Br to 1 Mo (×2); I to 1 Mo"}, "top": {"eV_against_the_top_on_the_structures_mesh": 0.0, "parting_Si2–I5_Å": 3.91, "bonded": "Si to 1 Si; Br to 1 Mo (×2); I to 1 Mo and 1 Si"}, "after": {"eV_against_the_top_on_the_structures_mesh": -0.03, "parting_Si2–I5_Å": 4.28, "bonded": "Si to 1 Si; Br to 1 Mo (×2); I to 1 Mo and 1 Si"}}, "at_the_top": {"bonds_to_the_slab_Å": {"Si2–Si(s)": [2.45], "Br3–Mo(s)": [2.75], "Br4–Mo(s)": [2.74], "I5–Mo(s)": [2.86], "I5–Si(s)": [3.11]}, "own_bonds_Å": {"Br1–Si2": 2.26, "Si2–Br3": 2.4, "Si2–Br4": 2.4}, "bader_charge_e": -0.81, "bader_charges_e": {"Br1": -0.6, "Si2": 1.26, "Br3": -0.54, "Br4": -0.53, "I5": -0.41}, "work_function_eV": {"clean": 4.45, "with_it": 4.84}, "d_band_centre_of_the_bonded_atoms_when_clean_eV": -0.11, "largest_move_of_a_slab_atom_Å": 0.24, "wavenumbers_cm-1": "26i 24 35 40 48 60 84 95 109 118 123 131 281 302 408", "structure_Å": "Br1 0.00 0.00 4.76; Si2 0.52 0.56 2.64; Br3 2.89 0.21 2.69; Br4 -0.11 2.88 2.65; I5 -2.17 -2.29 2.63; Si(s) 0.21 0.29 0.22; Mo(s) 2.88 -0.09 -0.04; Mo(s) -0.55 2.87 -0.05; Si(s) -3.16 -3.63 0.02; Mo(s) -1.48 -1.65 -0.07"}}, "run_times": ["a search for a fragment's poses with the learned potential PET-MAD (89 atoms): 680 s on 16 vCPUs (AMD EPYC).", "a search for a step's saddles with the learned potential PET-MAD (89 atoms): 744 s on 16 vCPUs (AMD EPYC).", "rev-vdW-DF2 search for a saddle and its ends in our DFT code, with the learned potential PET-MAD choosing the steps, 2 runs (89 atoms): 313 to 2,507 s each on 16 vCPUs (AMD EPYC, Intel Xeon).", "rev-vdW-DF2 relaxation of a slab in our DFT code (84 atoms): 23 s on 16 vCPUs (AMD EPYC).", "rev-vdW-DF2 single point on a slab in our DFT code, with a search for lower electronic states, 3 runs (84 to 89 atoms): 23 to 313 s each on 16 vCPUs (AMD EPYC).", "r²SCAN+rVV10 single point on a slab in our DFT code, with a search for lower electronic states, 2 runs (84 to 89 atoms): 89 to 217 s each on 16 vCPUs (AMD EPYC, Intel Xeon).", "optB88-vdW single point on a slab in our DFT code, with a search for lower electronic states, 2 runs (84 to 89 atoms): 34 to 72 s each on 16 vCPUs (AMD EPYC, Intel Xeon).", "RPBE single point on a slab in our DFT code, with a search for lower electronic states, 2 runs (84 to 89 atoms): 37 s each on 16 vCPUs (AMD EPYC).", "searches for saddles and their ends with a learned potential, and not DFT (89 atoms): 19 s on one shared H100.", "rev-vdW-DF2 force constants of an adsorbate by finite differences in our DFT code (89 atoms): 576 s on 16 vCPUs (Intel Xeon)."]}